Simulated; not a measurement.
{"formula": "CaMnHf2N4", "space_group": "Cmcm", "property": "band gap", "method": {"name": "HSE06, without phonons or spin–orbit coupling", "program": "dft", "known_error": "In our tests on 44 magnetic insulators of 3d metals, HSE06 missed the measured gap, mostly an edge of absorption, by 0.7 eV on average, and was usually too wide."}, "notes": ["Whether the gap is direct is judged in the zone of the magnetic cell, which is twice as large as the crystal's primitive cell and folds its bands.", "HSE06 can hold up moments and open a false gap in a compound that is really a metal, as many with one d electron or a mixed valence are.", "The remaining notes are on the crystal's structure and ground state.", "r²SCAN can give a metal moments that are too large, or that the real one lacks, and can choose the wrong order."], "caution": "The crystal's structure or ground state is in some doubt; see the notes after the results.", "structure": {"cell": {"a": 3.23, "b": 10.953, "c": 11.38}, "sites": [["Ca", "4c", 0, 0.1018, 0.25], ["Mn", "4c", 0, 0.8356, 0.25], ["Hf", "8f", 0, 0.367, 0.0481], ["N", "4a", 0, 0, 0], ["N", "4c", 0, 0.4375, 0.25], ["N", "8f", 0, 0.261, 0.6055]], "relaxed_in": "r²SCAN", "starting_structure": "a calculated one from the Alexandria database"}, "values": {"band_gap_eV": 0.7, "gap_type": "indirect", "least_direct_gap_eV": 0.93}, "ground_state": {"method": "r²SCAN", "program": "dft", "energy_above_hull_meV_per_atom": 87, "band_gap_eV": 0.0, "band_gap_with_spin_orbit_eV": 0.0, "magnetic_order": "antiferromagnetic"}, "notes_on_the_results": {"notes": ["The structure was relaxed as a metal's, since r²SCAN leaves it no gap.", "The remaining notes are on the crystal's structure and ground state.", "The ground state's bands, in r²SCAN, touch or overlap only slightly, and that functional can close a real gap."]}, "run_times": {"this_property": ["HSE06 single point with band energies, 3 runs (32 atoms, 50 k-points, spin-polarised): from 4.3 min to 5.2 min (both of those: bands at 6 k-points) on 32 vCPUs (Intel Xeon), summing to 15 min.", "PBEsol+U single point, 2 runs (32 atoms, 8 k-points, spin-polarised): 46 to 59 s each on 4 vCPUs (Intel Xeon).", "PBEsol+U search for the lowest filling of the orbitals (32 atoms, 8 k-points, spin-polarised, light settings): 56 s on 4 vCPUs (Intel Xeon).", "Together these used 7.9 vCPU-hours."]}}